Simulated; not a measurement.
{"formula": "CoSiF6·6H2O", "space_group": "P-1", "property": "magnetic ground state among collinear orders", "method": {"name": "r²SCAN+U+rVV10 (U = 2.3 eV on Co)", "program": "dft", "known_error": "On oxides and halides with a U in our tests, it told rightly whether a magnet has a net moment or is an antiferromagnet in 158 of 184, missed measured ordered moments by 0.3 μB on average, and gave an order to 10 of 11 that really have none. Its competing phases and elements may have used any of our builds. Put on one zero, their energies agreed within 0.13 meV per atom in nine of ten, but about one magnetic run in fifty ended in another state."}, "notes": ["The moments are spins alone, and a site's is that within a sphere whose radius is about 0.4 of its atom's shortest bond.", "In our tests on oxides, the gap in r²SCAN with a U missed measured ones by 0.5 eV on average, and was about as often too wide as too narrow.", "With a U, an order of the d orbitals can distort a crystal far more than it really does."], "caution": "Some of these results are doubtful; see the notes after them.", "values": {"magnetic_order": "ferromagnetic", "kind_of_order_is_decided_in_this_method": false, "net_moment_μB_per_formula_unit": 3.0, "magnetisation_T": 0.16, "site_moments_μB": {"Co": 2.65}}, "structure": {"cell": {"a": 6.084, "b": 6.104, "c": 6.195, "alpha": 96.16, "beta": 96.8, "gamma": 95.95}, "sites": [["Co", "1a", 0, 0, 0], ["H", "2i", 0.0637, 0.42, 0.1862], ["H", "2i", 0.1702, 0.6834, 0.7629], ["H", "2i", 0.1899, 0.0645, 0.4162], ["H", "2i", 0.2263, 0.8237, 0.3183], ["H", "2i", 0.3157, 0.2312, 0.8227], ["H", "2i", 0.4193, 0.202, 0.0626], ["Si", "1h", 0.5, 0.5, 0.5], ["O", "2i", 0.0653, 0.687, 0.8695], ["O", "2i", 0.1259, 0.9373, 0.3117], ["O", "2i", 0.3115, 0.1362, 0.9387], ["F", "2i", 0.2772, 0.342, 0.5654], ["F", "2i", 0.3406, 0.5677, 0.279], ["F", "2i", 0.4317, 0.7225, 0.6548]], "relaxed_in": "r²SCAN+U+rVV10 (U = 2.3 eV on Co)", "starting_structure": "a calculated one from the Materials Project"}, "ground_state": {"method": "r²SCAN+U+rVV10", "program": "dft", "energy_above_hull_meV_per_atom": 0}, "notes_on_the_results": {"notes": ["The lowest orders that were compared lie within 1 meV per magnetic atom of each other, so in this method the crystal would order only below about 10 K, if at all, unless other pairs of spins couple more strongly.", "The crystal's relaxation moved far from the starting structure.", "The crystal's relaxation began in space group R-3 with 26 atoms in the primitive cell, and didn't keep that symmetry.", "The magnetic order is undecided, since the lowest states are too close to rank with confidence. One of them has opposed spins and no net moment, and the values are for another.", "This is the lowest state found from nine collinear starts. With the full k-points, and relaxed only where that promised a gain, the best other state, in which the share of Co–Co pairs that are opposed is none at 6.08 Å, none at 6.10 Å and all at 6.20 Å, lies within 0.1 meV per Co of it.", "The electrons with a U may settle in several states, and this is the lowest that a search found in this cell. The orbitals with a U have less symmetry than the starting structure, and the atoms were free to follow. A run that starts from free atoms' orbitals, with high parallel spins, ends instead in a metal. That lies 38 meV per atom above the lowest state that a search of the orbitals finds, with both on a starting guess that a learned potential had relaxed and DFT hadn't."]}}